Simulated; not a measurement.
{"formula": "SrCaSn", "space_group": "Pnma", "property": "point defect", "of": {"defect": "Sr on Ca's site"}, "method": {"name": "HSE06 supercell at one k-point, with the atoms held where r²SCAN left them after a search in PBEsol, and corrected for its size", "program": "VASP 6.6.1, with our DFT code for the band gap and the permittivities, and pydefect 0.10.1 for the correction"}, "notes": ["Charges from +2 to −2 were calculated, in a supercell of 48 atoms whose images lie 12.8 Å apart. There, at one mean-value k-point, away from Γ, VASP relaxed 15 defect structures with PBEsol, and then, with r²SCAN, the best at each charge that the defect held. A relaxation stops, often at its first step in the second functional, once it is predicted to gain under 4 meV more in the first or 8 meV in the second, and that gain is counted. One that runs out of steps may have up to 50 meV left. The size correction (after Kumagai and Oba) uses a static permittivity of 22 to 23 by axis.", "An electron that might trap itself beside it wasn't sought. Only the nearest neighbours are listed, so longer bonds may be left out."], "values": {"host_band_gap_eV": 0.67, "stable_charges": [0], "transition_levels": []}, "structure": {"cell": {"a": 8.455, "b": 5.17, "c": 9.609}, "sites": [["Sr", "4c", 0.0211, 0.25, 0.1821], ["Ca", "4c", 0.1488, 0.25, 0.5714], ["Sn", "4c", 0.2652, 0.25, 0.8916]], "relaxed_in": "r²SCAN", "starting_structure": "a measured one from the Crystallography Open Database"}, "ground_state": {"method": "r²SCAN", "program": "our DFT code", "energy_above_hull_meV_per_atom": 0, "magnetic_order": "none"}, "notes_on_the_results": {"notes": ["VASP then ran HSE06 on one of the defect's structures and on the perfect cell, with the atoms held. Those are the states that were stable in r²SCAN or might become so, and the hybrid hasn't tested any other charge. The valence-band top is the perfect cell's highest level, moved by r²SCAN's step from its k-point to the true top, and the gap of 0.7 eV is HSE06's by our DFT code. These values leave out spin–orbit coupling, which narrows the ground state's gap by 0.04 eV.", "The defect is neutral at every Fermi level, with no level found in the gap. No positive state was found to be stable in the gap. No negative state was found to be stable in the gap.", "Counting from the valence-band top, the study from r²SCAN's energies, in the same gap, has no level in the gap.", "At a charge of 0, it has 4 Sn at 3.27 to 3.36 Å, 5 Sr at 3.82 to 3.97 Å and 2 Ca at 3.92 Å, where Ca had 4 Sn at 3.19 to 3.26 Å, 5 Sr at 3.79 to 3.95 Å and 2 Ca at 3.86 Å.", "The remaining notes are on the crystal's structure and ground state.", "At its size, the gap in r²SCAN is typically 20 to 40% too narrow, by our tests, and can be under half the real one."], "on_the_method": {"known_error": "This sort of defect wasn't checked systematically, but donors' levels deeper than 0.1 eV were 0.3 eV from measured ones on average, and anion vacancies' 0.5 eV."}}, "run_times": {"this_property": ["Our DFT code, r²SCAN single point, 2 runs (12 atoms): 11 s (24 k-points) and 19 s (90 k-points) on 4 vCPUs (AMD EPYC).", "Our DFT code, HSE06 single point with band energies (12 atoms, 54 k-points, bands at 4 k-points): 2.5 min on 32 vCPUs (AMD EPYC).", "Our DFT code, r²SCAN single point with band energies (12 atoms, 54 k-points, bands at 4 k-points): 13 s on 4 vCPUs (AMD EPYC).", "Our DFT code, r²SCAN DFPT Γ-point phonons, permittivity and Born charges with their ground state (12 atoms, 90 k-points, further k-points of its own for the field's response): 2.3 min on 16 vCPUs (AMD EPYC).", "pydefect, finite-size charge corrections, 12 runs: 2 to 4 s each on 4 vCPUs (AMD EPYC), summing to 30 s.", "Its runs, timed or not, include those on the perfect crystal, and the semilocal search for the defect's structures."]}}